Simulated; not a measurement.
{"material": "Pm-3m HoRh(110) on Pm-3m FeCo(110)", "family": "joints between two conductors", "design": {"substrate": "FeCo", "film": "HoRh", "fit": 1}, "method": "One abrupt interface between two stoichiometric slabs in vacuum, at 0 K, with the film strained to the substrate. Indices are on the axes of each space group's standard setting. Each crystal was relaxed beforehand in r²SCAN+rVV10 in VASP. The learned potential PET-MAD ranked its faces and endings, and with D3 chose the arrangement, and but for magnetic metals and some other magnets set the film's thinning and inner displacements and each slab's far face, which DFT holds as they are. r²SCAN+rVV10 in our DFT code (PAW, 480 eV, dipole correction) relaxed up to 6 Å on each side of the interface, and the same atoms of each slab alone, for up to three pairs of endings. The values are those of the pair with the highest work of separation less the cost of its two cuts, which is the potential's less what the bare slabs gain in DFT.", "check_against_measurements": {"summary": "The works were compared with published values for 30 pairs. The 6 pairs of solid elements, whose values rest on estimated surface energies, were 0.27 J/m² off (root mean square), but the 24 of a metal on a carbide, nitride or boride, mostly measured as liquid drops and then raised by 28% (the median by which the solid metals' calculated surface energies exceed their liquids' measured surface tensions), were 1.3 J/m² too high on average, and their differences hardly beat predicting none (1.15 against 1.26 J/m²). The work functions of 41 faces, nearly all of elements, were 0.31 eV off, and 0.11 eV too low on average. Works between other compounds, and the distance, are unchecked. About a fifth of the library was added after this comparison: most of its magnets, ordered alloys and semimetals, every crystal of over 24 atoms, and those with Pr, Nd or a noble gas.", "properties": {"work of separation": {"bar": "missed, with an error in a change of 1.18 J/m², against a bar of 0.45 and 1.44 for predicting no change", "least_change_taken_as_resolved": "1.45 J/m²"}, "contact potential": {"bar": "missed, with an error in a change of 0.41 eV, against a bar of 0.30 and 0.82 for predicting no change", "least_change_taken_as_resolved": "0.45 eV"}}}, "known_limit": "Where our DFT code holds a lanthanide's 4f shell in the core, it uses pslibrary's PAW files with an added f projector. That projector was set by agreement with VASP, so a repeat in VASP isn't wholly independent.", "warnings": ["The 4f electrons of Ho are held in the core, as for a trivalent atom, by pslibrary's PAW files with an added f projector that was set by agreement with VASP.", "Nothing tests how far the two crystals would react in time, or whether this interface could be grown. Other faces, endings or oxygen contents can give very different values."], "substrate": {"formula": "FeCo", "space_group": "Pm-3m", "lattice_lengths_A": [2.828, 2.828, 2.828], "face": "(110)", "cells_in_the_ending": 1, "outer_planes_before_relaxing": "FeCo, FeCo at 2.0 Å", "on_the_relaxed_bare_face": "each element's outermost atom lies at a depth of 0.0 Å for Fe and 0.1 Å for Co", "bare_work_function_eV": 5.03}, "film": {"formula": "HoRh", "space_group": "Pm-3m", "lattice_lengths_A": [3.374, 3.374, 3.374], "face": "(110)", "cells_in_the_ending": 1, "outer_planes_before_relaxing": "HoRh, HoRh at 2.4 Å", "on_the_relaxed_bare_face": "each element's outermost atom lies at a depth of 0.0 Å for Ho and 0.3 Å for Rh", "note": "The lattice lengths are the unstrained crystal's, and the bare levels the strained film's.", "bare_work_function_eV": 3.69}, "fit": "2 cells of HoRh(110) on 3 of FeCo(110), with [1-10] along [1-11], in 33.9 Å² and 56 atoms; the film is strained by +2.6% and +2.6% in the plane and −2.7% along its normal", "values": {"work_of_separation_J_per_m2": 3.34, "shortest_distance_across_A": 2.55, "contact_potential_eV": -1.34}, "standard_errors": {}, "definitions": {"work_of_separation_J_per_m2": "The energy to part the interface into two relaxed slabs, with the film still strained.", "shortest_distance_across_A": "The shortest distance between an atom of the substrate and one of the film.", "contact_potential_eV": "The film's work function less the substrate's, on the bare faces that join."}, "search": ["the learned potential PET-MAD, with D3's dispersion, relaxed 32 placings, and has a work of separation of 3.43 J/m² for this one", "FeCo ends, before relaxing and in one cell of its face, in FeCo, FeCo at 2.0 Å", "HoRh ends, before relaxing and in one cell of its face, in HoRh, HoRh at 2.4 Å", "the potential has no spin, and was given Cr in place of Fe, Ni in place of Co and Y in place of Ho", "in the search, ferromagnetic FeCo kept its bulk's structure throughout"], "other_endings": [], "bonding": "shortest distance across 2.55 Å (Ho–Co, the film's atom first); contacts within 1.17 times their covalent radii and 0.7 Å of both atoms' shortest: Ho–Co 8.8 per nm² at 2.55–3.14 Å, Rh–Co 5.9 per nm² at 2.62–2.63 Å, Rh–Fe 11.8 per nm² at 2.76–2.86 Å, Ho–Fe 11.8 per nm² at 2.82–3.24 Å", "structure": {"cell_A": [[2.828, 3.999, 0.0], [-5.656, 3.999, 0.0], [0.0, 0.0, 35.84]], "symbols": "Fe Co Fe Co Fe Co Fe Co Fe Co Fe Co Fe Co Fe Co Fe Co Fe Co Fe Co Fe Co Fe Co Fe Co Fe Co Fe Co Fe Co Fe Co Ho Rh Ho Rh Ho Rh Ho Rh Ho Rh Ho Rh Ho Rh Ho Rh Ho Rh Ho Rh", "substrate_atoms": 36, "positions_from_the_learned_potential_A": [[-2.83, 6.0, 7.0], [-1.41, 4.0, 7.0], [-2.83, 4.0, 9.0], [-1.41, 6.0, 9.0], [-2.83, 6.0, 11.0], [-1.41, 4.0, 11.0], [-2.83, 4.0, 13.0], [-1.41, 6.0, 13.0], [-2.83, 6.0, 15.0], [-1.41, 4.0, 15.0], [-2.83, 4.0, 17.0], [-1.41, 6.0, 17.0], [0.0, 2.0, 7.0], [-4.24, 4.0, 7.0], [0.0, 0.0, 9.0], [1.41, 2.0, 9.0], [0.0, 2.0, 11.0], [-4.24, 4.0, 11.0], [0.0, 0.0, 13.0], [1.41, 2.0, 13.0], [0.0, 2.0, 15.0], [-4.24, 4.0, 15.0], [0.0, 0.0, 17.0], [1.41, 2.0, 17.0], [-0.0, 6.0, 7.0], [1.41, 4.0, 7.0], [0.0, 4.0, 9.0], [-1.41, 2.0, 9.0], [-0.0, 6.0, 11.0], [1.41, 4.0, 11.0], [0.0, 4.0, 13.0], [-1.41, 2.0, 13.0], [-0.0, 6.0, 15.0], [1.41, 4.0, 15.0], [0.0, 4.0, 17.0], [-1.41, 2.0, 17.0], [-4.38, 3.96, 28.84], [1.27, 2.95, 28.6], [-2.96, 5.96, 26.44], [-0.14, 0.96, 26.52], [-4.38, 3.96, 24.08], [1.28, 2.96, 24.08], [-2.96, 5.95, 21.72], [-0.14, 0.95, 21.77], [-4.37, 3.96, 19.43], [1.36, 3.08, 19.29], [-1.55, 1.96, 28.84], [-1.55, 4.95, 28.6], [-0.14, 3.96, 26.44], [-2.97, 2.96, 26.52], [-1.55, 1.96, 24.08], [-1.55, 4.96, 24.08], [-0.13, 3.94, 21.72], [-2.96, 2.96, 21.77], [-1.56, 1.96, 19.44], [-1.64, 4.84, 19.25]], "relaxed_positions_A": [[-2.83, 6.0, 7.0], [-1.41, 4.0, 7.0], [-2.83, 4.0, 9.0], [-1.41, 6.0, 9.0], [-2.83, 6.0, 11.0], [-1.41, 4.0, 11.0], [-2.83, 4.0, 13.01], [-1.43, 6.0, 12.98], [-2.83, 6.0, 15.05], [-1.4, 4.01, 14.98], [-2.75, 4.01, 17.03], [-1.35, 6.05, 16.98], [0.0, 2.0, 7.0], [-4.24, 4.0, 7.0], [0.0, 0.0, 9.0], [1.41, 2.0, 9.0], [0.0, 2.0, 11.0], [-4.24, 4.0, 11.0], [-0.0, -0.0, 13.01], [1.43, 2.0, 12.98], [0.03, 2.0, 14.96], [-4.24, 4.0, 15.0], [-0.09, -0.0, 17.0], [1.35, 1.95, 16.97], [0.0, 6.0, 7.0], [1.41, 4.0, 7.0], [0.0, 4.0, 9.0], [-1.41, 2.0, 9.0], [0.0, 6.0, 11.0], [1.41, 4.0, 11.0], [-0.0, 4.0, 12.99], [-1.42, 2.0, 12.98], [-0.03, 6.0, 14.97], [1.4, 3.98, 14.98], [-0.01, 3.99, 17.19], [-1.41, 2.0, 16.73], [-4.31, 4.02, 28.72], [1.34, 3.01, 28.48], [-2.9, 6.01, 26.32], [-0.07, 1.01, 26.4], [-4.31, 4.01, 23.96], [1.34, 3.01, 23.96], [-2.9, 6.01, 21.68], [-0.09, 1.03, 21.68], [-4.31, 4.01, 19.43], [1.47, 3.05, 19.34], [-1.48, 2.02, 28.72], [-1.49, 5.01, 28.48], [-0.07, 4.01, 26.32], [-2.9, 3.01, 26.4], [-1.48, 2.01, 23.96], [-1.48, 5.01, 23.96], [-0.07, 4.01, 21.6], [-2.88, 3.0, 21.68], [-1.5, 2.01, 19.28], [-1.61, 4.96, 19.35]], "largest_force_eV_per_A": 0.066}, "run_times": ["structure search with the learned potential PET-MAD and D3 (56 atoms): 75 s on 16 vCPUs (Intel Xeon).", "r²SCAN+rVV10 relaxation of a slab in our DFT code (56 atoms): 1,063 s on 16 vCPUs (Intel Xeon).", "r²SCAN+rVV10 single point of a slab in our DFT code, 3 runs (20 to 56 atoms): 43 to 656 s each on 16 vCPUs (AMD EPYC, Intel Xeon).", "r²SCAN+rVV10 relaxation of a slab in our DFT code, 2 runs (20 to 36 atoms): 48 to 101 s each on 16 vCPUs (AMD EPYC, Intel Xeon)."]}